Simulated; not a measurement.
{"formula": "Li2SrMnCl8", "space_group": "P-1", "property": "effective masses", "method": {"name": "r²SCAN+U+rVV10 without spin–orbit coupling or phonons, as the bare bands' conductivity masses, averaged over each edge's carriers at 300 K", "program": "The DFT code and BoltzTraP2 26.3.1"}, "notes": ["A carrier's mass is the harmonic mean over directions.", "The distance to the next band is the least at one k-point, among the states within 0.1 eV of the edge.", "The moments are held in their order, which a real crystal may have lost at 300 K. Another order, even of nearly the same energy, can halve or double a heavy mass.", "These masses can depend strongly on the U, and with the same U two codes differed by a quarter in one of our tests. Real carriers in such a crystal may hop as small polarons, which are left out.", "The remaining notes are on the crystal's structure and ground state.", "In our tests on five chlorides and bromides, the gap in r²SCAN with a U was up to 1.5 eV too narrow.", "r²SCAN+U+rVV10 can choose the wrong magnetic order, or give one to a crystal that really has none."], "caution": "Some of these results are doubtful; see the notes after them.", "structure": {"cell": {"a": 6.094, "b": 6.335, "c": 8.074, "alpha": 65.92, "beta": 89.47, "gamma": 81.3}, "sites": [["Li", "2i", 0.4771, 0.3134, 0.2004], ["Sr", "1a", 0, 0, 0], ["Mn", "1b", 0, 0, 0.5], ["Cl", "2i", 0.0747, 0.2746, 0.2165], ["Cl", "2i", 0.154, 0.2029, 0.6342], ["Cl", "2i", 0.3343, 0.7787, 0.5149], ["Cl", "2i", 0.4332, 0.7234, 0.0707]], "relaxed_in": "r²SCAN+U+rVV10 (U = 1.7 eV on Mn)", "starting_structure": "a calculated one from the Alexandria database"}, "values": {"electron_mass_mₑ": 13, "electron_masses_by_direction_mₑ": {"at 17° from a": 6.2, "at 24° from [1−11]": 21, "at 13° from [1−1−1]": 44}, "electron_density_of_states_mass_mₑ": 8.1, "effective_density_of_conduction_states_at_300_K_per_cm3": 5.8e+20, "distance_to_the_next_conduction_band_of_its_spin_eV": 0.28, "hole_mass_mₑ": 3.1, "hole_masses_by_direction_mₑ": {"at 15° from b": 1.4, "at 16° from the normal to the bc plane": 4.4, "at 2° from the normal to the ab plane": 47}, "hole_density_of_states_mass_mₑ": 4.0, "effective_density_of_valence_states_at_300_K_per_cm3": 2e+20, "distance_to_the_next_valence_band_of_its_spin_eV": 0.0}, "ground_state": {"method": "r²SCAN+U+rVV10", "program": "dft", "energy_above_hull_meV_per_atom": 76, "magnetic_order": "antiferromagnetic", "kind_of_order_is_decided_in_this_method": false}, "notes_on_the_results": {"notes": ["The gap of these bands, 0.87 eV, is well under HSE06's, 1.73, but HSE06 can overstate the gaps of such compounds, so either may be the nearer.", "The magnetic cell is twice as large as the crystal's primitive cell. That folds the bands, so the next band can be the same one, brought from another wavevector.", "The remaining notes are on the crystal's structure and ground state.", "The magnetic order is undecided, since the lowest states are too close to rank with confidence.", "The gap depends on the order: in r²SCAN+U+rVV10 and on the same k-points, another state, with a net moment of 3.0 μB per formula unit, has a gap that is 0.20 eV narrower."], "on_the_method": {"known_error": "We have no test on magnets or on bands as narrow as its electrons' and holes', whose masses depend strongly on the functional and the U, and whose real carriers often hop as small polarons."}}, "run_times": {"this_property": ["r²SCAN+U+rVV10 single point with band energies, 5 runs (24 atoms, 72 k-points, spin-polarised): from 45 s (bands at 51 k-points) to 2.9 min (bands at 292 k-points) on 16 vCPUs (Intel Xeon), summing to 9.4 min.", "BoltzTraP2, band interpolation and Boltzmann transport (24 atoms, 20 bands, 521 irreducible k-points): 8 s on 4 vCPUs (AMD EPYC).", "Together these used 2.5 vCPU-hours."]}}